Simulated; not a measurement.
{"formula": "Ba2YCu2InO7", "space_group": "P4/mmm", "property": "band gap", "method": {"name": "HSE06, without phonons or spin–orbit coupling", "program": "dft", "known_error": "In our tests on nine magnetic oxides of copper, HSE06's gap was always wider than the measured one, by 1.4 eV on average."}, "notes": ["Whether the gap is direct is judged in the zone of the magnetic cell, which is twice as large as the crystal's primitive cell and folds its bands.", "Excitations within a partly filled d shell can absorb light far below this gap.", "HSE06 with spin–orbit coupling isn't set up here for magnets.", "Spin–orbit coupling, which is left out, may change this gap.", "The remaining notes are on the crystal's structure and ground state.", "r²SCAN binds monovalent Cu in oxides too weakly against divalent Cu and the metal, by about 0.1 eV for each Cu atom in our test against measurement. So it makes Cu₂O unstable against CuO and Cu, though the real one is stable.", "r²SCAN can choose the wrong magnetic order, or give one to a crystal that really has none."], "structure": {"cell": {"a": 3.813, "c": 12.668}, "sites": [["Ba", "2g", 0, 0, 0.2931], ["Y", "1a", 0, 0, 0], ["Cu", "2h", 0.5, 0.5, 0.1255], ["In", "1d", 0.5, 0.5, 0.5], ["O", "1b", 0, 0, 0.5], ["O", "2h", 0.5, 0.5, 0.3414], ["O", "4i", 0, 0.5, 0.1133]], "relaxed_in": "r²SCAN", "starting_structure": "a calculated one from the Open Quantum Materials Database"}, "values": {"band_gap_eV": 2.67, "gap_type": "indirect", "least_direct_gap_eV": 3.12, "band_gap_with_spin_orbit_eV": null, "sizes_of_the_largest_moments_within_atomic_spheres_μB": {"Cu": 0.66}}, "ground_state": {"method": "r²SCAN", "program": "dft", "energy_above_hull_meV_per_atom": 56, "band_gap_eV": 0.4, "magnetic_order": "antiferromagnetic"}, "run_times": {"this_property": ["HSE06 single point with band energies (26 atoms, 18 k-points, bands at 4 k-points, spin-polarised): 66 s on 16 vCPUs (AMD EPYC)."]}}